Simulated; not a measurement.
{"material": "amorphous SiO₂/largely crystalline HfO₂ with an oxide layer of 75% Mo and 25% Pa", "family": "dipole layers between amorphous silica and largely crystalline hafnia", "design": {"dopant": "Pa", "codopant": "Mo", "share": 75}, "added_cations_1e14_per_cm2": {"Mo": 5.44, "Pa": 1.81}, "method": "Learned potentials made this structure. NEP89 quenched the two films, and PET-MAD relaxed them, and then, with every mass set to 25 u, melted the middle of the stack at 5000 K, held it at 3200 K for 4.5 ps, cooled it to 1400 K in 9 ps and then to 100 K, and relaxed it. r²SCAN at 500 eV (PAW, Γ point, dipole correction) then relaxed it for up to 12 steps, towards 0.12 eV/Å. Atoms tagged 0 stayed where the potentials put them, and those tagged 2 moved as one body. The undoped stacks' and crystalline oxides' values were calculated beforehand in the DFT code, with the same PAW files. A threshold shift is the vacuum step of a blank, which is the same stack with a layer of HfO₂, less this stack's.", "check_against_measurements": "This method missed its check: for six elements, differences between mean shifts were 0.32 V off, where 0.25 was allowed and predicting no change gives 0.44. That supports a large change's direction, and not its size. The other quantities are unchecked. No measured shift was compared for Mo. No measured shift was compared for Pa.", "limits": "There is no silicon channel, gate metal or fixed charge, and the layer was put at the interface by hand. The potentials have no explicit long-range electrostatics. PET-MAD's energies favour large dipoles more than r²SCAN's do, so it probably exaggerates differences between layers. The slab's free faces can set its gap. The melt's height is fixed by an assumed volume for each oxide, which the added thickness mostly repeats.", "note": "This is one small glass. Its step scatters from glass to glass by 0.6 to 1.2 V, depending on the layer, so only the mean of many is a prediction. A state's shares are as the DFT code divides it among the atoms, and another division would give other shares.", "zero_of_the_shifts": "The blank only adds HfO₂ to HfO₂, which should shift nothing, yet its vacuum step lies 0.26 ± 0.05 V from that of the stack with no layer, for an unknown cause. So the zero of these shifts is unsure by about that much, and those from the blank were mostly more negative than the measured ones. This layer's mean shift is negative from the blank and positive from the stack with no layer, so the calculation doesn't show which way it moves a threshold.", "threshold_shift_of_all_cells_V": {"mean": -0.238, "standard_error": 0.08, "cells": 124, "mean_from_the_stack_with_no_layer": 0.026}, "r2SCAN": {"vacuum_step_hafnia_less_silica_eV": -2.372, "slab_gap_eV": 2.701, "highest_filled_state_shares": {"O": 0.97, "Si": 0.0, "Hf": 0.0, "Mo": 0.03, "Pa": 0.0}, "lowest_empty_state_shares": {"O": 0.33, "Si": 0.0, "Hf": 0.05, "Mo": 0.5, "Pa": 0.11}, "threshold_shift_V": 1.007, "largest_force_left_eV_per_angstrom": 0.118, "dopants": {"Mo": {"effective_coordination_number": 4.02, "oxygen_bond_angstrom": 1.787, "share_of_its_oxygens_on_Si": 0.23, "share_of_its_oxygens_on_Hf": 0.38}, "Pa": {"effective_coordination_number": 5.18, "oxygen_bond_angstrom": 2.142, "share_of_its_oxygens_on_Si": 0.08, "share_of_its_oxygens_on_Hf": 0.58}}, "Si_O_Si_bridges": 42, "oxygens_on_one_Si": 12, "O_O_bonds": 0}, "structure_from_the_learned_potentials": {"cell_angstrom": [10.5, 10.5, 31.0], "elements": "O O O O O Si Si O Si Si Si Si O O O O O O Si O O O Si O Si Si O Si Si O O O O O O Si O O O O Si O O O O Si Si Si O O O Si Si Si O O O O O O O Si O O O Si O O Si Si O O Hf O O O Hf Hf O O O O Hf O O Hf O O Hf O Hf O O O Hf O O O O O Hf Hf O O O O O O O Hf O O O O O O O Hf Hf Hf Hf O O O O O Hf O O Hf Hf O O Hf Hf O O Hf Hf O Hf Hf O O O O O O O Mo O Pa O O Mo O Mo Mo O Mo O O O O O O O Pa O O O O O O Mo", "tags": "0001110111010010110000111011001110100011000101001010110000100111100011111221121121211121112222111222211222222112111211222111222222121121121112211111111111111111111111111111111", "positions_angstrom": [[0.65, 7.372, 8.853], [7.923, 1.244, 9.082], [8.606, 9.774, 6.069], [2.29, 2.64, 14.005], [2.964, 0.383, 11.092], [7.688, 6.87, 10.266], [7.054, 9.508, 6.512], [6.283, 7.182, 11.112], [8.031, 2.837, 9.449], [6.545, 5.875, 12.122], [3.577, 5.791, 7.444], [1.385, 9.807, 19.01], [9.646, 9.429, 8.377], [1.666, 3.479, 5.517], [8.943, 7.88, 10.349], [0.365, 2.667, 7.615], [0.046, 3.272, 15.265], [2.539, 5.486, 11.507], [6.63, 6.561, 7.247], [2.725, 1.775, 7.139], [2.504, 6.864, 6.845], [7.392, 6.573, 8.692], [2.869, 1.561, 15.051], [0.537, 1.384, 11.352], [5.302, 3.29, 11.125], [6.426, 0.661, 8.819], [5.49, 0.301, 10.076], [0.208, 2.956, 11.142], [10.016, 9.482, 6.809], [9.395, 3.806, 5.744], [9.267, 3.104, 10.431], [7.969, 5.584, 11.298], [4.718, 9.65, 12.371], [0.58, 0.2, 6.626], [5.019, 1.919, 11.964], [1.262, 1.297, 7.628], [8.175, 3.65, 8.057], [7.003, 2.709, 5.818], [6.596, 3.161, 10.154], [3.953, 3.565, 10.273], [0.353, 3.848, 6.468], [1.536, 0.612, 9.057], [5.041, 6.431, 7.536], [9.284, 5.644, 15.031], [3.737, 4.37, 6.698], [2.038, 6.203, 12.856], [5.783, 1.675, 6.127], [3.136, 2.977, 6.133], [3.213, 7.282, 13.164], [4.432, 2.27, 5.4], [3.526, 1.576, 18.756], [7.929, 3.869, 6.471], [2.673, 4.557, 10.202], [1.429, 0.266, 10.611], [6.676, 9.743, 8.085], [6.801, 7.912, 6.342], [5.627, 1.62, 7.762], [6.175, 0.134, 5.686], [3.608, 8.615, 15.344], [0.434, 5.36, 7.085], [0.163, 8.031, 6.392], [10.232, 8.508, 9.588], [0.655, 9.332, 10.641], [5.551, 4.598, 12.041], [5.666, 6.846, 16.291], [0.928, 6.899, 7.298], [2.892, 5.455, 8.876], [7.207, 5.324, 6.36], [4.555, 0.455, 11.384], [1.037, 3.664, 14.029], [1.319, 3.66, 10.179], [1.733, 5.145, 14.076], [6.376, 4.313, 19.05], [1.577, 0.239, 23.587], [10.322, 8.344, 25.597], [6.92, 7.042, 21.974], [1.626, 2.12, 21.01], [3.324, 1.656, 24.07], [0.462, 7.951, 15.454], [10.382, 1.85, 21.99], [6.826, 0.286, 25.542], [9.04, 2.171, 17.091], [10.322, 6.904, 24.073], [2.932, 7.017, 21.875], [5.324, 2.897, 20.319], [8.457, 5.855, 21.316], [5.073, 8.019, 23.783], [10.4, 9.436, 22.048], [8.662, 3.935, 15.868], [3.67, 0.44, 14.256], [5.074, 9.492, 25.172], [8.585, 5.49, 23.588], [3.324, 0.286, 25.543], [8.571, 8.016, 23.786], [7.801, 1.148, 18.502], [1.772, 0.186, 20.401], [5.958, 0.562, 19.267], [6.82, 8.345, 25.6], [5.073, 2.77, 23.78], [6.825, 5.535, 25.542], [5.074, 4.241, 25.171], [0.563, 1.952, 17.375], [4.377, 4.57, 18.192], [10.327, 5.535, 25.547], [3.324, 5.537, 25.545], [3.325, 8.346, 25.598], [8.585, 0.239, 23.588], [1.576, 5.489, 23.588], [10.326, 0.284, 25.545], [1.308, 5.517, 21.366], [10.027, 4.369, 21.202], [8.574, 2.767, 23.785], [3.925, 9.372, 21.24], [2.625, 9.539, 18.013], [0.253, 0.131, 18.22], [1.573, 8.017, 23.786], [4.583, 4.646, 15.162], [1.904, 8.929, 21.624], [3.322, 6.906, 24.072], [6.821, 6.906, 24.073], [1.574, 9.491, 25.173], [1.172, 8.418, 19.86], [7.271, 4.216, 21.65], [3.534, 1.658, 21.933], [5.079, 0.243, 23.587], [10.326, 3.094, 25.594], [8.574, 9.49, 25.172], [6.822, 3.096, 25.596], [1.577, 2.767, 23.783], [1.576, 4.24, 25.172], [8.585, 2.687, 21.286], [3.326, 3.095, 25.597], [6.448, 9.411, 21.277], [5.051, 7.642, 20.782], [6.823, 1.657, 24.072], [10.339, 6.782, 21.993], [6.106, 7.912, 18.921], [8.577, 4.241, 25.172], [5.2, 0.645, 21.132], [6.909, 1.503, 22.007], [4.739, 4.024, 21.744], [10.325, 1.654, 24.071], [5.075, 5.492, 23.586], [5.129, 5.536, 20.585], [4.028, 2.177, 16.081], [7.974, 3.02, 19.407], [1.771, 9.498, 13.24], [0.58, 6.932, 12.718], [2.656, 6.41, 16.842], [3.367, 9.145, 13.609], [2.679, 4.0, 21.475], [4.103, 8.182, 17.36], [6.258, 2.441, 17.661], [7.675, 5.805, 19.454], [6.077, 5.364, 15.33], [6.522, 6.248, 13.706], [7.916, 7.904, 18.529], [10.008, 7.187, 14.28], [1.824, 3.755, 17.156], [2.682, 5.057, 17.948], [8.892, 7.894, 20.094], [1.707, 1.074, 16.041], [8.758, 8.238, 13.853], [0.923, 2.563, 19.283], [5.112, 10.274, 16.952], [8.697, 0.747, 20.254], [3.782, 7.364, 19.211], [8.49, 9.523, 21.62], [8.055, 9.628, 18.029], [7.206, 3.844, 14.656], [7.084, 4.764, 16.998], [0.203, 3.61, 12.625], [8.588, 7.075, 17.232], [1.683, 5.502, 19.386], [4.758, 1.394, 17.571]]}, "structure_after_r2SCAN": {"cell_angstrom": [10.5, 10.5, 31.0], "elements": "O O O O O Si Si O Si Si Si Si O O O O O O Si O O O Si O Si Si O Si Si O O O O O O Si O O O O Si O O O O Si Si Si O O O Si Si Si O O O O O O O Si O O O Si O O Si Si O O Hf O O O Hf Hf O O O O Hf O O Hf O O Hf O Hf O O O Hf O O O O O Hf Hf O O O O O O O Hf O O O O O O O Hf Hf Hf Hf O O O O O Hf O O Hf Hf O O Hf Hf O O Hf Hf O Hf Hf O O O O O O O Mo O Pa O O Mo O Mo Mo O Mo O O O O O O O Pa O O O O O O Mo", "tags": "0001110111010010110000111011001110100011000101001010110000100111100011111221121121211121112222111222211222222112111211222111222222121121121112211111111111111111111111111111111", "positions_angstrom": [[0.65, 7.372, 8.853], [7.923, 1.244, 9.082], [8.606, 9.774, 6.069], [2.614, 2.814, 13.929], [2.994, 0.409, 11.09], [7.725, 6.891, 10.242], [7.054, 9.508, 6.512], [6.326, 7.192, 11.097], [8.077, 2.838, 9.456], [6.648, 5.918, 12.114], [3.577, 5.791, 7.444], [1.953, 10.236, 18.979], [9.646, 9.429, 8.377], [1.666, 3.479, 5.517], [8.967, 7.909, 10.354], [0.365, 2.667, 7.615], [0.407, 3.46, 15.291], [2.575, 5.65, 11.457], [6.63, 6.561, 7.247], [2.725, 1.775, 7.139], [2.504, 6.864, 6.845], [7.392, 6.573, 8.692], [3.26, 1.784, 14.999], [0.583, 1.397, 11.378], [5.386, 3.354, 11.169], [6.426, 0.661, 8.819], [5.486, 0.332, 10.061], [0.278, 2.974, 11.163], [10.016, 9.482, 6.809], [9.395, 3.806, 5.744], [9.336, 3.103, 10.434], [8.044, 5.61, 11.267], [4.839, 9.719, 12.332], [0.58, 0.2, 6.626], [5.062, 1.967, 11.963], [1.262, 1.297, 7.628], [8.175, 3.65, 8.057], [7.003, 2.709, 5.818], [6.667, 3.201, 10.194], [4.045, 3.696, 10.342], [0.353, 3.848, 6.468], [1.536, 0.612, 9.057], [5.041, 6.431, 7.536], [9.59, 5.882, 15.091], [3.737, 4.37, 6.698], [2.188, 6.375, 12.833], [5.783, 1.675, 6.127], [3.136, 2.977, 6.133], [3.388, 7.421, 13.164], [4.432, 2.27, 5.4], [4.016, 2.037, 18.691], [7.929, 3.869, 6.471], [2.724, 4.618, 10.23], [1.455, 0.281, 10.611], [6.676, 9.743, 8.085], [6.801, 7.912, 6.342], [5.627, 1.62, 7.762], [6.175, 0.134, 5.686], [4.002, 8.787, 15.348], [0.434, 5.36, 7.085], [0.163, 8.031, 6.392], [10.256, 8.524, 9.586], [0.689, 9.342, 10.645], [5.678, 4.624, 12.138], [6.116, 7.153, 16.293], [0.928, 6.899, 7.298], [2.892, 5.455, 8.876], [7.207, 5.324, 6.36], [4.583, 0.521, 11.371], [1.316, 3.787, 13.977], [1.409, 3.671, 10.224], [1.951, 5.284, 14.02], [6.894, 4.751, 19.033], [2.158, 0.751, 23.555], [10.902, 8.856, 25.565], [7.504, 7.534, 21.954], [2.199, 2.579, 20.931], [3.905, 2.167, 24.039], [0.814, 8.159, 15.549], [10.976, 2.377, 21.951], [7.406, 0.798, 25.51], [9.47, 2.496, 17.136], [10.903, 7.416, 24.042], [3.521, 7.505, 21.85], [5.856, 3.37, 20.312], [9.024, 6.338, 21.264], [5.654, 8.53, 23.752], [10.959, 9.945, 22.032], [9.002, 4.154, 15.857], [3.938, 0.572, 14.229], [5.654, 10.004, 25.14], [9.165, 6.002, 23.556], [3.904, 0.798, 25.511], [9.151, 8.528, 23.754], [8.269, 1.533, 18.531], [2.366, 0.633, 20.36], [6.422, 0.988, 19.26], [7.4, 8.856, 25.568], [5.654, 3.282, 23.748], [7.406, 6.047, 25.511], [5.654, 4.753, 25.139], [1.017, 2.342, 17.335], [4.867, 4.925, 18.217], [10.907, 6.047, 25.515], [3.904, 6.048, 25.513], [3.905, 8.858, 25.566], [9.165, 0.75, 23.556], [2.157, 6.0, 23.556], [10.906, 0.796, 25.513], [1.864, 5.996, 21.315], [10.565, 4.89, 21.129], [9.155, 3.279, 23.753], [4.489, 9.85, 21.259], [3.165, 9.947, 17.958], [0.776, 0.538, 18.25], [2.154, 8.529, 23.755], [4.919, 4.947, 15.314], [2.455, 9.409, 21.608], [3.903, 7.418, 24.04], [7.402, 7.418, 24.042], [2.155, 10.003, 25.141], [1.739, 8.861, 19.862], [7.844, 4.706, 21.605], [4.1, 2.149, 21.914], [5.659, 0.755, 23.555], [10.906, 3.606, 25.563], [9.155, 10.002, 25.141], [7.403, 3.608, 25.564], [2.157, 3.279, 23.751], [2.157, 4.752, 25.14], [9.147, 3.164, 21.24], [3.907, 3.607, 25.565], [7.027, 9.901, 21.281], [5.577, 8.112, 20.762], [7.404, 2.169, 24.04], [10.936, 7.291, 21.976], [6.626, 8.365, 18.896], [9.158, 4.752, 25.14], [5.758, 1.119, 21.139], [7.45, 2.032, 21.991], [5.282, 4.5, 21.725], [10.906, 2.166, 24.039], [5.656, 6.003, 23.554], [5.682, 6.007, 20.574], [4.491, 2.398, 15.948], [8.453, 3.447, 19.385], [1.943, 9.638, 13.38], [0.746, 7.149, 12.79], [3.208, 6.76, 16.85], [3.559, 9.268, 13.637], [3.218, 4.482, 21.443], [4.632, 8.552, 17.329], [6.725, 2.778, 17.585], [8.187, 6.272, 19.41], [6.436, 5.633, 15.348], [6.736, 6.414, 13.661], [8.43, 8.287, 18.523], [10.278, 7.468, 14.401], [2.315, 4.101, 17.065], [3.174, 5.378, 17.901], [9.455, 8.304, 20.078], [2.14, 1.378, 16.065], [9.029, 8.562, 14.086], [1.421, 2.996, 19.241], [5.622, 10.588, 16.986], [9.214, 1.203, 20.283], [4.305, 7.842, 19.218], [9.061, 9.948, 21.596], [8.595, 10.026, 18.102], [7.494, 4.085, 14.697], [7.546, 5.101, 17.015], [0.369, 3.642, 12.65], [9.005, 7.53, 17.142], [2.202, 5.892, 19.328], [5.23, 1.751, 17.501]]}, "run_times": ["melt and quench of 2 cells with the learned potential PET-MAD, 64 runs (175 atoms): 2,319 to 5,600 s each on 4 vCPUs (AMD EPYC, Intel Xeon).", "r²SCAN relaxation, 127 runs (175 atoms): 278 to 2,631 s each on 16 vCPUs (AMD EPYC, Intel Xeon).", "HSE06 single point, 4 runs (175 atoms): 526 to 1,227 s each on 16 vCPUs (AMD EPYC, Intel Xeon)."]}